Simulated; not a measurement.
{"formula": "ErBiW2O9", "space_group": "Pnma", "property": "electric field gradients and quadrupole couplings", "method": {"name": "r²SCAN", "program": "our DFT code", "known_error": "In our tests on 74 crystals, 83 quadrupole couplings of various elements lay typically 10% from the measured ones, and within 25% four times in five, though small ones can be far off."}, "notes": ["The gradients are for atoms at rest. Vzz is the tensor's principal value of largest size. A coupling is the size of eQVzz/h, for the isotope's tabulated quadrupole moment Q (Stone, IAEA, INDC(NDS)-0833, 2021, and for Bi arXiv:2503.19488). A site's number counts its element's sites in the structure's order. The gradients are calculated with harder PAW data than usual, which can change the gradients at elements other than Bi by about a tenth.", "Spin–orbit coupling is left out, which can move the gradients at and beside Bi and W. In our tests it moved some heavy elements' by next to nothing, and Bi's in Bi₂Se₃ by over half.", "Any hyperfine field from the 4f moments of Er is left out.", "The remaining notes are on the crystal's structure and ground state.", "Er is calculated as trivalent, with its 4f electrons held in the core, so their moment and levels are left out. Its PAW file is pslibrary's, regenerated with an added f projector that was set by agreement with VASP.", "The gap in r²SCAN is usually too narrow, but the 4f levels that are left out, above all Pr's and Tb's, can really lie inside a wide gap, and make the real one narrower still.", "The ground state's values with spin–orbit coupling are our DFT code's without it, plus the changes that VASP finds in r²SCAN, since our DFT code can't add it with our PAW files that hold 4f electrons in the core."], "caution": "Some of these results are doubtful; see the notes after them.", "structure": {"cell": {"a": 31.866, "b": 5.627, "c": 3.935}, "sites": [["Er", "4c", 0.1678, 0.25, 0.2371], ["Bi", "4c", 0.0277, 0.25, 0.7872], ["W", "4c", 0.2937, 0.25, 0.2957], ["W", "4c", 0.4199, 0.25, 0.7906], ["O", "4c", 0.2387, 0.25, 0.229], ["O", "4c", 0.2975, 0.25, 0.7482], ["O", "4c", 0.426, 0.25, 0.2453], ["O", "8d", 0.0292, 0.5213, 0.2383], ["O", "8d", 0.1141, 0.5012, 0.2366], ["O", "8d", 0.1788, 0.0283, 0.7326]], "relaxed_in": "r²SCAN", "starting_structure": "a calculated one from the Materials Project"}, "values": {"sites": {"Er": {"Vzz_1e21_V_per_m2": null}, "Bi": {"Vzz_1e21_V_per_m2": -39.0, "asymmetry": 0.45, "Vzz_axis": "at 37° to its shortest bond (to O)", "isotope": "209Bi", "quadrupole_coupling_size_MHz": 398, "highest_NQR_line_MHz": 65.3}, "W1": {"Vzz_1e21_V_per_m2": 12.0, "asymmetry": 0.45}, "W2": {"Vzz_1e21_V_per_m2": 23.7, "asymmetry": 0.72}, "O1": {"Vzz_1e21_V_per_m2": 2.41, "asymmetry": 0.24, "isotope": "17O", "quadrupole_coupling_size_MHz": 1.49, "highest_NQR_line_MHz": 0.442}, "O2": {"Vzz_1e21_V_per_m2": -2.47, "asymmetry": 0.96, "isotope": "17O", "quadrupole_coupling_size_MHz": 1.53, "highest_NQR_line_MHz": 0.408}, "O3": {"Vzz_1e21_V_per_m2": 3.53, "asymmetry": 0.3, "isotope": "17O", "quadrupole_coupling_size_MHz": 2.19, "highest_NQR_line_MHz": 0.645}, "O4": {"Vzz_1e21_V_per_m2": -3.24, "asymmetry": 0.44, "isotope": "17O", "quadrupole_coupling_size_MHz": 2.01, "highest_NQR_line_MHz": 0.582}, "O5": {"Vzz_1e21_V_per_m2": 1.91, "asymmetry": 0.56, "isotope": "17O", "quadrupole_coupling_size_MHz": 1.18, "highest_NQR_line_MHz": 0.336}, "O6": {"Vzz_1e21_V_per_m2": 2.96, "asymmetry": 0.56, "isotope": "17O", "quadrupole_coupling_size_MHz": 1.83, "highest_NQR_line_MHz": 0.521}}}, "ground_state": {"method": "r²SCAN", "program": "our DFT code", "energy_above_hull_meV_per_atom": 2, "magnetic_order_without_4f_moments": "none"}, "notes_on_the_results": {"notes": ["In 10²¹ V/m², Vzz comes out as −12.9 (asymmetry 0.65) at Er. That isn't given as a value, since the 4f electrons are frozen as a round shell, which leaves out their own gradient.", "By Löwdin's projections, Bi's p orbital along the axis of Vzz holds 0.60 electrons, and the two across it 0.50 each on average. These counts move charge from anions to cations, so they compare only between sites with like neighbours, and to about 0.03 electron. In our tests an imbalance of under 0.2 electron followed the gradient poorly.", "Where the asymmetry is near 1, Vzz's sign and axis say little.", "The remaining notes are on the crystal's structure and ground state.", "Learned potentials relaxed some other structures of this formula and put them higher, and DFT didn't calculate them, so one may still be lower."]}, "run_times": {"this_property": ["Our DFT code, r²SCAN single point with electric field gradients (52 atoms, 60 k-points, 800 eV cutoff): 65 s on 16 vCPUs (AMD EPYC).", "Our DFT code, r²SCAN single point (52 atoms, 60 k-points): 48 s on 16 vCPUs (AMD EPYC).", "Together these used 30 vCPU-minutes."]}}